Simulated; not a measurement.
{"formula": "PdSnSe2", "space_group": "Pmn2_1", "property": "band gap", "method": {"name": "HSE06, without phonons or spin–orbit coupling, but for the values that name the coupling", "program": "dft", "known_error": "In our tests HSE06 closed several narrow gaps, of up to 0.3 eV, and an optical one of 0.75 eV. A zero can also be false where the real crystal has a lower symmetry."}, "notes": ["The calculation keeps the crystal's symmetry, so it could miss a gap that needs orbitals or charges to order, or atoms to pair."], "structure": {"cell": {"a": 4.009, "b": 8.708, "c": 5.053}, "sites": [["Pd", "2a", 0, 0.1766, 0], ["Sn", "2a", 0, 0.709, 0.1707], ["Se", "2a", 0, 0.3969, 0.3156], ["Se", "2a", 0, 0.9325, 0.7632]], "relaxed_in": "r²SCAN", "starting_structure": "a calculated one from the Alexandria database"}, "values": {"band_gap_eV": 0.0, "band_gap_with_spin_orbit_eV": 0.0}, "ground_state": {"method": "r²SCAN", "program": "dft", "energy_above_hull_meV_per_atom": 39, "band_gap_eV": 0.0, "band_gap_with_spin_orbit_eV": 0.0, "magnetic_order": "none"}, "notes_on_the_results": {"notes": ["When HSE06 is made self-consistent with spin–orbit coupling, there is still no gap."]}, "run_times": {"this_property": ["HSE06 single point with band energies (8 atoms, 108 k-points, bands at 8 k-points): 2.7 min on 16 vCPUs (Intel Xeon).", "HSE06 single point (8 atoms, 108 k-points): 43 s on 16 vCPUs (AMD EPYC).", "r²SCAN+SOC single point with band energies (8 atoms, 150 k-points, with a search for the band edges over many further k-points): 39 s on 16 vCPUs (AMD EPYC).", "HSE06+SOC single point with band energies (8 atoms, 108 k-points, bands at 4 k-points): 3.5 min on 32 vCPUs (AMD EPYC).", "Together these used 3.0 vCPU-hours."]}}